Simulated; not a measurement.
{"formula": "MgHf2Au6", "space_group": "C2/m", "property": "Mössbauer parameters", "of": {"nucleus": "197Au"}, "method": {"name": "r²SCAN", "program": "dft", "known_error": "Those of linear gold(I) were 11 to 38% too small, and those of square-planar gold(III) up to 1.9 mm/s off, most of all where the measured one is near zero."}, "notes": ["Spin–orbit coupling is left out, which can move the gradients at and beside Hf and Au. In our tests it moved some heavy elements' by next to nothing, and Bi's in Bi₂Se₃ by over half.", "The line was fitted to shifts from −1.47 to +2.45 mm/s, so one outside that range may be further off."], "values": {"sites": {"Au1": {"isomer_shift_mm_per_s": null, "quadrupole_splitting_mm_per_s": -1.43, "Vzz_1e21_V_per_m2": -12.7, "asymmetry": 0.63, "Vzz_axis": "along its bonds to Au and Mg"}, "Au2": {"isomer_shift_mm_per_s": null, "quadrupole_splitting_mm_per_s": -1.79, "Vzz_1e21_V_per_m2": -16.0, "asymmetry": 0.58, "Vzz_axis": "at 82° to its shortest bond (to Hf)"}}}, "structure": {"cell": {"a": 4.962, "b": 15.212, "c": 4.981, "beta": 119.37}, "sites": [["Mg", "2a", 0, 0, 0], ["Hf", "4h", 0, 0.163, 0.5], ["Au", "4i", 0.3282, 0, 0.6703], ["Au", "8j", 0.1672, 0.3332, 0.8312]], "relaxed_in": "r²SCAN", "starting_structure": "a calculated one from the Alexandria database"}, "ground_state": {"method": "r²SCAN", "program": "dft", "energy_above_hull_meV_per_atom": 16, "magnetic_order": "none"}, "notes_on_the_results": {"notes": ["The parameters are for atoms at rest. Velocities are for the γ ray of 77.3 keV. The splitting has the sign of eQVzz, for the ground level's tabulated quadrupole moment Q of +547 mb (Stone, IAEA, INDC(NDS)-0833, 2021). A site's number counts its element's sites in the structure's order.", "At Au1 the isomer shift comes out as +3.33 mm/s.", "At Au2 the isomer shift comes out as +3.96 mm/s.", "By Löwdin's projections in the DFT code, Au1's d orbitals hold 9.70 electrons, and dxy + dx²−y² − (dxz + dyz)/2 − dz² is +0.01, with z along the axis of Vzz; Au2's d orbitals hold 9.59 electrons, and dxy + dx²−y² − (dxz + dyz)/2 − dz² is +0.04, with z along the axis of Vzz. These counts move charge from anions to cations, so they compare only between sites with like neighbours, and to about 0.03 electron. A positive imbalance makes Vzz more positive, but uneven p orbitals, which aren't counted, often outweigh it.", "The isomer shift is against a source in Pt, from the density at the nucleus by a straight line that is fitted to the measured shifts of 12 sites. It misses those by nearly a fifth of their range, so the shift isn't given as a value."]}, "run_times": {"this_property": ["r²SCAN single point with electric field gradients (9 atoms, 3,072 k-points): 3.8 min on 16 vCPUs (Intel Xeon).", "r²SCAN single point with electric field gradients on a coarser k-mesh as a check (9 atoms, 1,404 k-points): 58 s on 16 vCPUs (Intel Xeon).", "r²SCAN single point (9 atoms, 600 k-points): 23 s on 16 vCPUs (AMD EPYC).", "Together these used 82 vCPU-minutes."]}}